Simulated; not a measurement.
{"formula": "Sr4MoO6", "space_group": "C2/c", "property": "effective masses", "method": {"name": "r²SCAN+U without spin–orbit coupling or phonons, as the bare bands' conductivity masses, averaged over each edge's carriers at 300 K", "program": "The DFT code and BoltzTraP2 26.3.1"}, "notes": ["A carrier's mass is the harmonic mean over directions.", "The distance to the next band is the least at one k-point, among the states within 0.1 eV of the edge.", "The moments are held in their order, which a real crystal may have lost at 300 K. Another order, even of nearly the same energy, can halve or double a heavy mass.", "Values are capped at 50 mₑ. A heavier mass is only rough, and the interpolation's noise can make it far too light.", "These masses can depend strongly on the U, and with the same U two codes differed by a quarter in one of our tests. Real carriers in such a crystal may hop as small polarons, which are left out.", "The remaining notes are on the crystal's structure and ground state.", "The gap in r²SCAN+U may be too narrow, but a U on Mo or W can also open a gap in a crystal that is really a metal.", "r²SCAN+U can choose the wrong magnetic order, or give one to a crystal that really has none.", "With a U, an order of the d orbitals can distort a crystal far more than it really does."], "caution": "Some of these results are doubtful; see the notes after them.", "structure": {"cell": {"a": 9.763, "b": 9.765, "c": 7.01, "beta": 90.74}, "sites": [["Sr", "4e", 0, 0.1109, 0.25], ["Sr", "4e", 0, 0.745, 0.25], ["Sr", "8f", 0.1823, 0.4289, 0.3886], ["Mo", "4c", 0.25, 0.25, 0], ["O", "8f", 0.0735, 0.3547, 0.0588], ["O", "8f", 0.135, 0.0826, 0.9301], ["O", "8f", 0.2415, 0.3184, 0.7127]], "relaxed_in": "r²SCAN+U (U = 2.7 eV on Mo)", "starting_structure": "a calculated one from the Alexandria database"}, "values": {"electron_mass_mₑ": 18, "electron_masses_by_direction_mₑ": {"along b": 9.9, "at 18° from [10−1]": 27, "along [101]": 33}, "electron_density_of_states_mass_mₑ": 13, "effective_density_of_conduction_states_at_300_K_per_cm3": 1.2e+21, "distance_to_the_next_conduction_band_of_its_spin_eV": 0.0, "hole_mass_mₑ": 7.0, "hole_masses_by_direction_mₑ": {"along c": 3.5, "along b": 7.7, "normal to the bc plane": "over 50"}, "hole_density_of_states_mass_mₑ": 9.1, "effective_density_of_valence_states_at_300_K_per_cm3": 6.8e+20, "distance_to_the_next_valence_band_of_its_spin_eV": 0.0}, "ground_state": {"method": "r²SCAN+U", "program": "dft", "energy_above_hull_meV_per_atom": 27, "magnetic_order": "antiferromagnetic"}, "notes_on_the_results": {"notes": ["Holes: 3.47 mₑ along c, 7.66 along b and 120 normal to the bc plane, with a harmonic mean of 7.02. Their density-of-states mass, with all bands and valleys, is 9.06 mₑ. At the edge's own wavevector, the next band of its spin lies 0.05 eV lower. Among the states within 0.1 eV of the edge, that vertical distance falls to zero.", "The magnetic cell is twice as large as the crystal's primitive cell. That folds the bands, so the next band can be the same one, brought from another wavevector.", "The remaining notes are on the crystal's structure and ground state.", "The crystal's relaxation began in space group R-3c with 22 atoms in the primitive cell, and didn't keep that symmetry."], "on_the_method": {"known_error": "We have no test on magnets or on bands as narrow as its electrons' and holes', whose masses depend strongly on the functional and the U, and whose real carriers often hop as small polarons."}}, "run_times": {"this_property": ["r²SCAN+U single point with band energies, 6 runs (44 atoms, 64 k-points, spin-polarised): from 43 s (bands at 1 k-point) to 3.7 min (bands at 320 k-points) on 16 vCPUs, summing to 15 min.", "BoltzTraP2, band interpolation and Boltzmann transport (44 atoms, 12 bands, 354 irreducible k-points): 4 s on 4 vCPUs (Intel Xeon).", "Together these used 3.9 vCPU-hours."]}}